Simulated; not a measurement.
{"step": "HCl* → Cl* + H*", "face": "ε-TaN(10-11)", "about": "Part of a network of reactions for the thermal atomic layer deposition of TaN on itself. The slab was cut from the crystal at rev-vdW-DF2's lattice (a = 5.210, c = 2.913 Å), and is 9.2 Å thick, with its lowest 58% of atoms held and N outermost. In rev-vdW-DF2 it had the lowest surface energy of 12 endings with the film's own formula, of 4 low-index faces that aren't polar, each in its smallest cell. In rev-vdW-DF2's tests of this slab with Cl, CO and an adatom, a finer k-mesh than the energies' moved an energy of adsorption by up to 0.02 eV (0.7%), a wider cell (where the site was the same) by 0.006 eV (0.3%), and more held layers by 0.03 eV (1.1%), where the percentages are of those energies' mean size. Vibrations are taken on a rigid slab, so by the reduced mass the stretch of a bond to one of its N, other than H's, can be a quarter or more too low. The film is taken to be this form of the crystal, though it may grow in another, or be amorphous.", "method": "Plane-wave PAW DFT in our DFT code. rev-vdW-DF2 made the structures and vibrations, from starts that learned potentials proposed, and r²SCAN+rVV10, optB88-vdW and RPBE are single points on those structures. optB88-vdW is close kin to rev-vdW-DF2, so their agreement shows little, and RPBE has no dispersion, so it binds large fragments too weakly. A star marks what is adsorbed. Each fragment is alone in its cell on a clean face, where a film that grows is crowded and rough. Energies are electronic, with no zero-point energy unless they say so. The slab is Ta48N48, with its lowest 56 atoms held, in a cell of 1.12 nm² by 25 Å, with a dipole correction. Its k-mesh is 2×2 shifted for structures and 3×3 shifted for energies, which are extrapolated from a Gaussian smearing of 0.2 eV. Each energy had a search for lower electronic states. rev-vdW-DF2's also tested for a magnet, and the other methods have spin only where it found one. Wavenumbers are with the slab held still, so by the reduced mass the stretch of a bond to one of its atoms is too low, by up to about half where that atom is much the lighter. Reactants and products are each at their lowest found, and apart, from runs that aren't among those timed here. Free molecules and solids were relaxed in rev-vdW-DF2 too, in cells and meshes of their own, and each method has one cutoff for them and the slab. Atoms count as bonded within 1.22 times the sum of their covalent radii plus 0.1 Å, and hollows of different stacking aren't told apart.", "search": "The learned potential PET-MAD began 36 scans and 80 guesses with the bonds half made, and refined the lowest. DFT tried 1 of the lowest paths, and a lower one may exist. Moves between sites and conformers are taken to be faster than the step. One calculator jumped between all these structures, which is the likely cause of any warning on its trajectory's energy.", "known_errors": ["Against 15 barriers of small molecules on Ru, Rh, Ir and NiAl, derived from measurements (three are those of functionals that match molecular beams, one of them RPBE), the mean absolute error was 0.41 eV (46% of the mean size) in rev-vdW-DF2, 0.50 (55%) in r²SCAN+rVV10, 0.35 (39%) in optB88-vdW and 0.16 (18%) in RPBE. On average rev-vdW-DF2 put the 7 from the gas 0.56 eV (77%) too low, the 5 splittings on the surface 0.29 eV (31%) too low and the 3 recombinations 0.28 eV (22%) too high. In rev-vdW-DF2, 29 differences between them of over 0.2 eV (0.87 on average) were 58% off, and 86% had the right sign. So rev-vdW-DF2 missed our pass mark (0.2 eV and 25%, with differences under 50% off and 85% right in sign). RPBE met it. Trends between faces are barely tested. No measured case had a halogen, a precursor or a large ligand, or was on Mo or a silicide.", "A random 162 steps were searched again on PET-MAD alone, about three times as hard and from another seed. In rev-vdW-DF2 its top was over 0.1 eV lower (about 14% of a typical barrier) in 24, and that much higher in 11. Only 10 of the lower ones were converged saddles that lead to the products, and those were at most 0.5 eV lower.", "As a test of the program alone, VASP made r²SCAN+rVV10 single points on the same structures for 1099 steps of smaller fragments without spin. Its barriers differed from our DFT code's by a mean 0.004 eV (0.6% of their mean size), and by at most 0.03."], "outcome": "On the lowest proposed path DFT found no saddle, and its start relaxed straight to the products. The top is no stationary point: DFT relaxed it with its reacting coordinates held where PET-MAD's path was highest, and with springs on any other bond within the adsorbate that was about to part.", "top_above_the_free_molecule_eV": {"r²SCAN+rVV10": -1.05, "optB88-vdW": -0.94, "RPBE": -0.39, "signs": "agree"}, "rates": {"about": "By transition-state theory, at kT/h over the highest in free energy of the top and the two sides, with no tunnelling, diffusion or count of equivalent paths. Where two fragments meet, a constant is per site, and is to be multiplied by both coverages. The adsorbate's atoms vibrate harmonically on a rigid slab, with imaginary modes and those under 50 cm⁻¹ raised to that, which understates the entropy of what is loosely bound.", "°C": [200, 300, 400], "backward": {"rev-vdW-DF2_zero_point_change_to_the_top_eV": -0.03, "rev-vdW-DF2_prefactor_over_the_top_at_300_°C_per_s": "8.4e+12", "log10_rate_constant_per_s": {"rev-vdW-DF2": [-13.7, -9.0, -5.7], "r²SCAN+rVV10": [-15.3, -10.3, -6.8], "optB88-vdW": [-14.3, -9.5, -6.2], "RPBE": [-13.1, -8.5, -5.3], "range": [2.2, 1.8, 1.5], "range_without_RPBE": [1.6, 1.3, 1.1]}}}, "in_rev-vdW-DF2": {"apart": {"Cl*": "Cl to 2 Ta", "H*": "H to 2 Ta"}, "along_the_path": {"top": {"eV_against_the_top_on_the_structures_mesh": 0.0, "parting_Cl1–H2_Å": 1.36, "bonded": "Cl to 1 Ta"}, "after": {"eV_against_the_top_on_the_structures_mesh": -1.67, "parting_Cl1–H2_Å": 2.67, "bonded": "Cl to 2 Ta; H to 1 N"}}, "at_the_top": {"bonds_to_the_slab_Å": {"Cl1–Ta(s)": [2.68]}, "own_bonds_Å": {"Cl1–H2": 1.36}, "bader_charge_e": -0.07, "bader_charges_e": {"Cl1": -0.47, "H2": 0.4}, "work_function_eV": {"clean": 4.28, "with_it": 4.19}, "d_band_centre_of_the_bonded_atoms_when_clean_eV": 0.78, "largest_move_of_a_slab_atom_Å": 0.08, "wavenumbers_cm-1": "75i 51 156 503 748 1663", "structure_Å": "Cl1 0.00 0.00 1.70; H2 -1.17 -0.29 1.05; Ta(s) 1.33 0.76 -0.50"}}, "notes": ["HCl* has no energy, as it relaxed to Cl* + H*.", "No barrier was sought between the gas and its adsorbed state."], "run_times": ["a search for a fragment's poses with the learned potential PET-MAD (98 atoms): 144 s on 16 vCPUs (AMD EPYC).", "a search for a step's saddles with the learned potential PET-MAD (98 atoms): 1,148 s on 16 vCPUs (AMD EPYC).", "rev-vdW-DF2 search for a saddle and its ends in our DFT code, with the learned potential PET-MAD choosing the steps (98 atoms): 1,237 s on 16 vCPUs (Intel Xeon).", "rev-vdW-DF2 relaxation of a slab in our DFT code (96 atoms): 72 s on 16 vCPUs (AMD EPYC).", "rev-vdW-DF2 single point on a slab in our DFT code, with a search for lower electronic states, 3 runs (96 to 98 atoms): 51 to 1,028 s each on 16 vCPUs (AMD EPYC, Intel Xeon).", "r²SCAN+rVV10 single point on a slab in our DFT code, with a search for lower electronic states, 2 runs (96 to 98 atoms): 340 to 514 s each on 16 vCPUs (Intel Xeon).", "optB88-vdW single point on a slab in our DFT code, with a search for lower electronic states, 2 runs (96 to 98 atoms): 78 to 99 s each on 16 vCPUs (AMD EPYC).", "RPBE single point on a slab in our DFT code, with a search for lower electronic states, 2 runs (96 to 98 atoms): 115 to 153 s each on 16 vCPUs (Intel Xeon).", "rev-vdW-DF2 force constants of an adsorbate by finite differences in our DFT code (98 atoms): 536 s on 16 vCPUs (Intel Xeon)."]}